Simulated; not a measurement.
{"formula": "Zr3Ni2Ge4", "space_group": "C2/m", "property": "orbital make-up of the electronic states", "method": {"name": "r²SCAN, with Löwdin's projections of the states", "program": "our DFT code", "known_error": "In our tests on 61 crystals, our DFT code and VASP agreed within 0.05 eV on a centre and 1 point on a share nine times in ten, but another choice of orbitals often changes a share by 10 to 60% of itself, and typically moves a centre by 0.1 eV, or by 0.3 for an early metal's d and 0.7 for a metal's p."}, "notes": ["Our DFT code projects the states on free atoms' orbitals, made orthogonal by Löwdin's method, and our own script averages over energy, so counts and shares are approximate.", "A shell's centre is the mean energy of the middle 80% of its filled states, over all its element's atoms, and its marks are the means around their 10% and 90% points. Its count includes its share of the bonds, so a formally empty shell has one too.", "Energies are from the Fermi level, and states are counted down to −12 eV, or −17 for Zr 4d, Ge 4s and Ge 4p. A shell may have gaps between its marks, so its centre is a mean and needn't be a level. Weight in a distant band can pull a mark far out, and the centre too.", "Densities of states are of both spins, and are converged to about 5%, except beside narrow peaks and in dips. Those at the Fermi level are averaged over about 0.1 eV, so beside a steep edge they take in its tail.", "The rest of the states lies in shells that aren't named, such as most elements' outer s, or in no orbital, as between the atoms. Most metals' empty p shells aren't projected on, so their neighbours' counts and shares take in part of that weight."], "structure": {"cell": {"a": 10.092, "b": 3.997, "c": 7.741, "beta": 108.6}, "sites": [["Zr", "2a", 0, 0, 0], ["Zr", "4i", 0.3735, 0, 0.3065], ["Ni", "4i", 0.3114, 0, 0.6333], ["Ge", "4i", 0.0844, 0, 0.398], ["Ge", "4i", 0.2917, 0, 0.9228]], "relaxed_in": "r²SCAN", "starting_structure": "a calculated one from the Alexandria database"}, "values": {"filled_shells": {"Zr 4d": {"electrons_per_atom": 3.2, "centre_eV": -2.65, "lower_mark_eV": -7.2, "upper_mark_eV": -0.5}, "Ni 3d": {"electrons_per_atom": 8.9, "centre_eV": -2.41, "lower_mark_eV": -4.0, "upper_mark_eV": -1.0}, "Ge 4s": {"electrons_per_atom": 1.3, "centre_eV": -9.68, "lower_mark_eV": -11.6, "upper_mark_eV": -5.5}, "Ge 4p": {"electrons_per_atom": 3.0, "centre_eV": -3.92, "lower_mark_eV": -7.1, "upper_mark_eV": -1.5}}, "states_at_the_fermi_level_per_eV_per_atom": 0.48, "mean_states_per_eV_per_atom_in_ranges_from_the_fermi_level": {"−1.5 to 0 eV": 0.56, "−0.3 to 0 eV": 0.43, "0 to 0.3 eV": 0.55, "0 to 1.5 eV": 0.5}, "shares_at_the_fermi_level_percent": {"Zr 4d": 60, "Ni 3d": 23, "Ge 4p": 12, "Ge 4s": 1, "the rest": 4}, "states_at_the_fermi_level_per_eV_per_atom_of_its_element": {"Zr 4d": 0.86, "Ni 3d": 0.5, "Ge 4s": 0.013, "Ge 4p": 0.13}}, "ground_state": {"method": "r²SCAN", "program": "our DFT code", "energy_above_hull_meV_per_atom": 78, "magnetic_order": "none"}, "notes_on_the_results": {"notes": ["Within 1.5 eV of the Fermi level the density of states, per eV and atom and averaged over about 0.1 eV, is highest (0.76) at −1.30 eV. Within 1.5 eV of the Fermi level it is lowest (0.27) at +0.45 eV."]}, "run_times": {"this_property": ["Our DFT code, r²SCAN single point with density of states (9 atoms, 500 k-points, 2,916-point k-mesh for the density of states): 33 s on 16 vCPUs (AMD EPYC)."]}}